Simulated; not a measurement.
{"material": "amorphous SiO₂/largely crystalline HfO₂ with an oxide layer of 75% Zr and 25% Ga", "family": "dipole layers between amorphous silica and largely crystalline hafnia", "design": {"dopant": "Ga", "codopant": "Zr", "share": 75}, "added_cations_1e14_per_cm2": {"Ga": 1.81, "Zr": 5.44}, "method": "Learned potentials made this structure. NEP89 quenched the two films, and PET-MAD relaxed them, and then, with every mass set to 25 u, melted the middle of the stack at 5000 K, held it at 3200 K for 4.5 ps, cooled it to 1400 K in 9 ps and then to 100 K, and relaxed it. r²SCAN at 500 eV (PAW, Γ point, dipole correction) then relaxed it for up to 12 steps, towards 0.12 eV/Å. Atoms tagged 0 stayed where the potentials put them, and those tagged 2 moved as one body. The undoped stacks' and crystalline oxides' values were calculated beforehand in the DFT code, with the same PAW files. A threshold shift is the vacuum step of a blank, which is the same stack with a layer of HfO₂, less this stack's.", "check_against_measurements": "This method missed its check: for six elements, differences between mean shifts were 0.32 V off, where 0.25 was allowed and predicting no change gives 0.44. That supports a large change's direction, and not its size. The other quantities are unchecked. No measured shift was compared for Ga. No measured shift was compared for Zr.", "limits": "There is no silicon channel, gate metal or fixed charge, and the layer was put at the interface by hand. The potentials have no explicit long-range electrostatics. PET-MAD's energies favour large dipoles more than r²SCAN's do, so it probably exaggerates differences between layers. The slab's free faces can set its gap. The melt's height is fixed by an assumed volume for each oxide, which the added thickness mostly repeats.", "note": "This is one small glass. Its step scatters from glass to glass by 0.6 to 1.2 V, depending on the layer, so only the mean of many is a prediction. A state's shares are as the DFT code divides it among the atoms, and another division would give other shares.", "zero_of_the_shifts": "The blank only adds HfO₂ to HfO₂, which should shift nothing, yet its vacuum step lies 0.26 ± 0.05 V from that of the stack with no layer, for an unknown cause. So the zero of these shifts is unsure by about that much, and those from the blank were mostly more negative than the measured ones. This layer's mean shift is negative from the blank and positive from the stack with no layer, so the calculation doesn't show which way it moves a threshold.", "threshold_shift_of_all_cells_V": {"mean": -0.152, "standard_error": 0.068, "cells": 128, "mean_from_the_stack_with_no_layer": 0.113}, "r2SCAN": {"vacuum_step_hafnia_less_silica_eV": 0.376, "slab_gap_eV": 3.373, "highest_filled_state_shares": {"Si": 0.0, "O": 0.95, "Hf": 0.04, "Zr": 0.0, "Ga": 0.0}, "lowest_empty_state_shares": {"Si": 0.26, "O": 0.54, "Hf": 0.0, "Zr": 0.19, "Ga": 0.01}, "threshold_shift_V": -1.916, "largest_force_left_eV_per_angstrom": 0.109, "dopants": {"Ga": {"effective_coordination_number": 4.1, "oxygen_bond_angstrom": 1.868, "share_of_its_oxygens_on_Si": 0.33, "share_of_its_oxygens_on_Hf": 0.78}, "Zr": {"effective_coordination_number": 4.71, "oxygen_bond_angstrom": 2.043, "share_of_its_oxygens_on_Si": 0.5, "share_of_its_oxygens_on_Hf": 0.41}}, "Si_O_Si_bridges": 38, "oxygens_on_one_Si": 19, "O_O_bonds": 0}, "structure_from_the_learned_potentials": {"cell_angstrom": [10.5, 10.5, 30.0], "elements": "Si O Si O O O O Si Si Si O Si Si O O O O O Si O O O Si Si O O Si O O Si Si O Si O O O O O Si O O Si O O O O O Si Si O O O O Si Si O O O O O O Si Si O O O O Si O Si O O O Hf Hf O Hf Hf O Hf Hf O O O O O O O O O Hf Hf Hf O O O O O O O Hf Hf Hf Hf O O O O Hf O O O Hf O O Hf O O O O O Hf O O O O O Hf O O O O Hf O Hf Hf Hf Hf O O O O O Hf O O Zr Ga Zr Ga O O O O O O O O Zr Zr O O Zr O O O Zr", "tags": "11111001000011011001110101010110000100111000010100101100000111001011101122211121121121111122211112121112121211111212221211212212111211111211122111111111111111111111111", "positions_angstrom": [[7.501, 5.55, 10.042], [6.971, 1.441, 12.216], [3.329, 3.438, 10.457], [10.276, 7.745, 17.992], [7.033, 9.254, 11.332], [4.228, 0.771, 6.283], [3.615, 0.023, 8.638], [10.454, 6.218, 10.409], [8.544, 1.323, 6.399], [1.654, 8.799, 6.903], [7.317, 7.693, 6.38], [6.32, 3.353, 6.435], [10.265, 3.146, 15.032], [6.977, 0.948, 9.798], [10.498, 6.438, 8.824], [6.78, 6.53, 11.098], [10.266, 7.459, 11.43], [3.289, 8.769, 6.734], [4.272, 9.977, 7.253], [4.798, 0.023, 11.283], [10.195, 1.534, 12.217], [9.847, 3.738, 16.495], [1.027, 1.058, 6.114], [6.188, 2.651, 9.501], [3.034, 5.487, 8.3], [3.677, 5.274, 13.994], [7.544, 6.204, 7.023], [1.485, 5.745, 10.647], [8.376, 9.32, 8.263], [0.664, 8.168, 12.593], [4.743, 5.136, 15.244], [3.107, 3.1, 7.409], [0.102, 6.146, 7.244], [7.594, 2.522, 5.85], [7.888, 10.376, 5.983], [3.933, 4.561, 16.511], [9.104, 5.886, 6.716], [1.35, 9.315, 8.445], [0.348, 0.452, 11.267], [9.622, 10.463, 10.285], [0.798, 3.993, 14.164], [2.081, 4.222, 7.944], [1.308, 1.248, 7.72], [0.946, 4.78, 6.937], [2.177, 1.953, 5.336], [2.811, 2.878, 11.858], [8.712, 1.345, 8.043], [6.564, 7.821, 12.061], [7.343, 9.203, 6.983], [6.665, 4.953, 6.442], [8.968, 4.857, 18.944], [1.139, 9.95, 5.856], [2.178, 7.601, 12.746], [2.95, 6.09, 9.903], [8.544, 0.18, 9.167], [5.803, 9.532, 7.375], [6.145, 2.661, 7.914], [0.892, 7.412, 6.595], [7.179, 6.339, 8.602], [9.062, 5.354, 10.508], [2.004, 3.484, 9.449], [6.38, 0.257, 11.324], [2.012, 0.276, 8.831], [4.918, 3.121, 5.598], [3.311, 7.641, 10.165], [10.025, 1.533, 5.754], [1.634, 0.801, 10.298], [0.423, 0.593, 16.406], [4.683, 2.559, 10.045], [3.613, 2.255, 6.109], [6.966, 3.976, 10.014], [7.418, 7.674, 13.396], [2.048, 9.536, 22.815], [9.054, 7.864, 23.945], [0.315, 5.428, 22.337], [0.379, 6.305, 20.417], [9.09, 2.58, 21.797], [5.677, 2.15, 17.801], [9.064, 4.438, 22.842], [3.454, 5.014, 18.459], [5.441, 7.482, 20.108], [7.305, 6.619, 24.073], [3.804, 3.468, 21.296], [7.42, 0.923, 21.483], [5.552, 1.472, 23.519], [3.798, 8.735, 20.592], [10.319, 8.366, 13.913], [0.337, 1.647, 15.181], [9.684, 10.059, 16.426], [5.326, 9.127, 18.681], [3.795, 0.137, 23.352], [7.296, 0.136, 23.364], [5.552, 7.873, 23.939], [3.718, 6.058, 20.371], [0.369, 1.393, 17.825], [8.276, 0.155, 14.207], [2.138, 1.375, 19.942], [3.807, 9.059, 24.655], [3.502, 9.666, 13.756], [9.055, 1.468, 23.535], [0.41, 0.23, 19.679], [10.324, 3.478, 18.55], [3.828, 0.092, 19.554], [3.815, 5.431, 22.335], [1.701, 4.089, 18.612], [2.054, 1.472, 23.517], [6.632, 5.701, 20.476], [2.043, 6.966, 22.138], [7.821, 4.543, 15.625], [3.942, 0.896, 21.523], [8.996, 9.812, 19.574], [7.161, 3.54, 17.25], [2.073, 2.502, 21.698], [5.565, 4.445, 22.832], [2.47, 6.908, 18.3], [0.294, 0.134, 23.362], [5.545, 6.965, 22.133], [3.804, 6.617, 24.076], [1.949, 7.297, 15.514], [0.3, 9.054, 24.664], [7.278, 6.164, 16.752], [7.701, 0.169, 16.045], [7.294, 9.057, 24.664], [7.384, 0.979, 17.906], [2.064, 4.442, 22.834], [0.305, 6.614, 24.082], [7.323, 3.42, 21.337], [7.32, 5.429, 22.335], [0.346, 3.55, 21.176], [5.806, 1.025, 15.853], [7.295, 8.769, 16.085], [5.554, 9.537, 22.803], [7.01, 5.185, 18.577], [0.471, 8.868, 20.591], [5.777, 7.916, 17.097], [9.384, 7.714, 19.786], [5.548, 2.492, 21.697], [2.051, 7.868, 23.944], [5.6, 1.408, 19.706], [2.049, 9.531, 18.798], [0.236, 1.012, 21.568], [9.057, 6.961, 22.137], [9.048, 9.532, 22.818], [2.065, 7.659, 20.215], [3.275, 2.087, 14.723], [5.079, 6.723, 15.446], [2.642, 3.556, 13.681], [7.802, 0.7, 19.664], [3.509, 7.708, 14.475], [8.568, 1.543, 13.124], [1.787, 10.233, 16.185], [5.162, 6.436, 18.326], [4.975, 7.91, 12.443], [8.774, 3.021, 14.301], [9.068, 5.867, 14.79], [7.41, 7.546, 19.14], [6.051, 4.345, 14.763], [3.927, 1.046, 17.641], [8.701, 7.722, 14.85], [3.481, 9.076, 11.715], [3.903, 4.97, 10.628], [9.282, 2.018, 19.73], [3.824, 0.391, 15.628], [1.076, 9.659, 11.966], [4.2, 8.883, 16.163], [5.179, 3.9, 18.792], [1.485, 8.27, 17.164]]}, "structure_after_r2SCAN": {"cell_angstrom": [10.5, 10.5, 30.0], "elements": "Si O Si O O O O Si Si Si O Si Si O O O O O Si O O O Si Si O O Si O O Si Si O Si O O O O O Si O O Si O O O O O Si Si O O O O Si Si O O O O O O Si Si O O O O Si O Si O O O Hf Hf O Hf Hf O Hf Hf O O O O O O O O O Hf Hf Hf O O O O O O O Hf Hf Hf Hf O O O O Hf O O O Hf O O Hf O O O O O Hf O O O O O Hf O O O O Hf O Hf Hf Hf Hf O O O O O Hf O O Zr Ga Zr Ga O O O O O O O O Zr Zr O O Zr O O O Zr", "tags": "11111001000011011001110101010110000100111000010100101100000111001011101122211121121121111122211112121112121211111212221211212212111211111211122111111111111111111111111", "positions_angstrom": [[7.516, 5.464, 10.008], [7.084, 1.21, 12.296], [3.301, 3.357, 10.5], [10.275, 7.087, 18.234], [7.066, 9.103, 11.324], [4.228, 0.771, 6.283], [3.615, 0.023, 8.638], [10.456, 6.121, 10.39], [8.544, 1.323, 6.399], [1.654, 8.799, 6.903], [7.317, 7.693, 6.38], [6.32, 3.353, 6.435], [10.281, 2.592, 15.326], [6.968, 0.893, 9.824], [10.498, 6.438, 8.824], [6.835, 6.401, 11.102], [10.262, 7.304, 11.463], [3.289, 8.769, 6.734], [4.272, 9.977, 7.253], [4.827, -0.126, 11.397], [10.253, 1.19, 12.413], [9.823, 3.178, 16.767], [1.027, 1.058, 6.114], [6.162, 2.587, 9.505], [3.034, 5.487, 8.3], [3.717, 4.738, 14.121], [7.544, 6.204, 7.023], [1.481, 5.65, 10.609], [8.376, 9.32, 8.263], [0.74, 7.967, 12.594], [4.791, 4.592, 15.376], [3.107, 3.1, 7.409], [0.102, 6.146, 7.244], [7.594, 2.522, 5.85], [7.888, 10.376, 5.983], [3.975, 3.956, 16.616], [9.104, 5.886, 6.716], [1.35, 9.315, 8.445], [0.381, 0.26, 11.297], [9.616, 10.433, 10.283], [0.884, 3.44, 14.538], [2.081, 4.222, 7.944], [1.308, 1.248, 7.72], [0.946, 4.78, 6.937], [2.177, 1.953, 5.336], [2.784, 2.761, 11.886], [8.712, 1.345, 8.043], [6.682, 7.666, 12.1], [7.343, 9.203, 6.983], [6.665, 4.953, 6.442], [8.87, 4.106, 19.173], [1.139, 9.95, 5.856], [2.218, 7.322, 12.778], [2.962, 6.016, 9.929], [8.544, 0.18, 9.167], [5.803, 9.532, 7.375], [6.145, 2.661, 7.914], [0.892, 7.412, 6.595], [7.179, 6.339, 8.602], [9.086, 5.224, 10.417], [2.008, 3.437, 9.439], [6.412, 0.103, 11.376], [2.012, 0.276, 8.831], [4.918, 3.121, 5.598], [3.358, 7.544, 10.238], [10.025, 1.533, 5.754], [1.59, 0.755, 10.303], [0.3, -0.111, 16.544], [4.664, 2.476, 10.062], [3.613, 2.255, 6.109], [6.954, 3.906, 9.998], [7.618, 7.492, 13.365], [1.985, 8.725, 22.996], [8.991, 7.054, 24.126], [0.252, 4.617, 22.518], [0.328, 5.536, 20.583], [9.024, 1.772, 21.997], [5.622, 1.5, 17.993], [9.0, 3.628, 23.023], [3.401, 4.331, 18.597], [5.381, 6.743, 20.323], [7.241, 5.809, 24.254], [3.744, 2.672, 21.492], [7.358, 0.119, 21.673], [5.489, 0.662, 23.7], [3.722, 7.975, 20.755], [10.445, 8.168, 13.936], [0.218, 1.042, 15.403], [9.595, 9.297, 16.403], [5.293, 8.458, 18.872], [3.732, -0.674, 23.533], [7.233, -0.674, 23.545], [5.488, 7.062, 24.12], [3.626, 5.28, 20.54], [0.192, 0.617, 17.994], [8.188, -0.193, 14.373], [2.049, 0.628, 20.106], [3.743, 8.248, 24.836], [3.513, 9.208, 13.943], [8.991, 0.658, 23.716], [0.32, -0.523, 19.862], [10.279, 2.774, 18.86], [3.765, -0.652, 19.731], [3.752, 4.62, 22.516], [1.676, 3.363, 18.742], [1.99, 0.662, 23.698], [6.509, 4.889, 20.673], [1.98, 6.155, 22.319], [7.872, 4.126, 15.861], [3.871, 0.113, 21.695], [8.907, 9.069, 19.746], [7.076, 2.921, 17.345], [2.017, 1.702, 21.888], [5.502, 3.634, 23.013], [2.422, 6.194, 18.443], [0.23, -0.676, 23.543], [5.482, 6.154, 22.314], [3.741, 5.807, 24.257], [1.924, 6.743, 15.595], [0.237, 8.244, 24.845], [7.17, 5.569, 17.075], [7.546, -0.369, 16.189], [7.231, 8.247, 24.845], [7.374, 0.354, 18.057], [2.001, 3.632, 23.015], [0.242, 5.803, 24.263], [7.264, 2.622, 21.535], [7.256, 4.618, 22.516], [0.282, 2.781, 21.285], [5.702, 0.472, 16.039], [7.179, 8.219, 16.156], [5.49, 8.727, 22.984], [6.915, 4.464, 18.785], [0.412, 8.129, 20.807], [5.754, 7.274, 17.283], [9.328, 6.98, 20.021], [5.491, 1.705, 21.906], [1.987, 7.057, 24.125], [5.589, 0.679, 19.884], [1.992, 8.799, 18.974], [0.179, 0.245, 21.763], [8.994, 6.151, 22.318], [8.985, 8.721, 22.999], [1.986, 6.88, 20.404], [3.237, 1.473, 14.781], [5.052, 6.189, 15.592], [2.661, 3.036, 13.844], [7.698, -0.048, 19.833], [3.482, 7.189, 14.609], [8.615, 1.188, 13.315], [1.707, 9.597, 16.364], [5.092, 5.784, 18.517], [5.108, 7.694, 12.526], [8.844, 2.642, 14.491], [8.988, 5.664, 15.125], [7.346, 6.824, 19.472], [6.155, 3.902, 14.886], [3.869, 0.397, 17.851], [8.823, 7.547, 14.915], [3.597, 8.833, 11.896], [3.895, 4.877, 10.64], [9.208, 1.245, 19.939], [3.716, -0.19, 15.835], [1.161, 9.432, 11.893], [4.15, 8.305, 16.323], [5.093, 3.196, 18.969], [1.452, 7.58, 17.355]]}, "run_times": ["melt and quench of 2 cells with the learned potential PET-MAD, 64 runs (167 atoms): 3,161 to 8,061 s each on 4 vCPUs (AMD EPYC).", "r²SCAN relaxation, 128 runs (167 atoms): 102 to 1,540 s each on 16 vCPUs (AMD EPYC, Intel Xeon).", "HSE06 single point, 4 runs (167 atoms): 429 to 644 s each on 16 vCPUs (AMD EPYC)."]}